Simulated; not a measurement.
{"formula": "Y(BH4)3", "space_group": "Fm-3c", "property": "elastic stiffness", "method": {"name": "r²SCAN, from the stresses under strains of about 1% with the atoms relaxed, at 0 K", "program": "dft", "known_error": "In our tests of r²SCAN on semiconductors and insulators without moments, the bulk modulus was typically 6% from the measured one (167 crystals), and the shear modulus 4%, mostly too high (57)."}, "notes": ["The constants are the independent ones, in Voigt's notation.", "The first three moduli are a polycrystal's, as Hill's means of Reuss's and Voigt's bounds, and they give the sound speeds and the Debye temperature. The hydrostatic bulk modulus is a single crystal's, in the limit of zero pressure. The minimum conductivity is Cahill's estimate of what vibrations alone would carry in the same solid fully disordered, at high temperature, and isn't the crystal's.", "An elastically stable crystal can still have unstable vibrations.", "The remaining notes are on the crystal's structure and ground state.", "The gap in r²SCAN is typically 20 to 30% too narrow, by our tests."], "caution": "Some of these results are doubtful; see the notes after them.", "values": {"bulk_modulus_GPa": 31.7, "shear_modulus_GPa": 18.6, "young_modulus_GPa": 46.6, "poisson_ratio": 0.25, "elastically_stable": true, "elastic_constants_GPa": {"C11": 80.3, "C12": 7.4, "C44": 11.4}, "density_g_per_cm3": 1.33, "hydrostatic_bulk_modulus_GPa": 31.7, "bulk_modulus_bounds_GPa": [31.7, 31.7], "shear_modulus_bounds_GPa": [15.7, 21.4], "universal_anisotropy_index": 1.8, "bulk_over_shear_modulus": 1.71, "young_moduli_along_x_y_z_GPa": [79.1, 79.1, 79.1], "linear_compressibilities_along_x_y_z_per_TPa": [10.5, 10.5, 10.5], "longitudinal_sound_speed_km_per_s": 6.51, "transverse_sound_speed_km_per_s": 3.73, "mean_sound_speed_km_per_s": 4.15, "debye_temperature_K": 566, "minimum_lattice_thermal_conductivity_W_per_m_K": 1.6}, "structure": {"cell": {"a": 10.993}, "sites": [["Y", "8b", 0, 0, 0], ["B", "24c", 0.25, 0, 0], ["H", "96i", 0, 0.0927, 0.1886]], "relaxed_in": "r²SCAN", "starting_structure": "a calculated one from the Open Quantum Materials Database"}, "ground_state": {"method": "r²SCAN", "program": "dft", "energy_above_hull_meV_per_atom": 0, "magnetic_order": "none"}, "notes_on_the_results": {"notes": ["The crystal is so anisotropic that its polycrystal's shear modulus, and what follows from that, is only a rough guide."]}, "run_times": {"this_property": ["r²SCAN relaxation in a fixed cell for the elastic constants, 3 runs (32 atoms, 4×4×4 k-mesh): from 6 s (2 steps) to 10 s (4 steps) on 16 vCPUs (AMD EPYC), summing to 25 s."]}}